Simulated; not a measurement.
{"formula": "NbVSe4", "space_group": "P2/m", "property": "magnetic ground state among collinear orders", "method": {"name": "r²SCAN+rVV10", "program": "dft", "known_error": "On metals of V to Ni other than oxides and halides in our tests, it told rightly whether a magnet has a net moment or is an antiferromagnet in 82 of 96, made strong magnets' net moments 14% too large on average, and gave moments to 13 of 22 that have no magnetic order. Its competing phases and elements may have used any of our builds. Put on one zero, their energies agreed within 0.13 meV per atom in nine of ten, but about one magnetic run in fifty ended in another state."}, "notes": ["The moments are spins alone, and a site's is that within a sphere whose radius is about 0.4 of its atom's shortest bond.", "A label such as Se1 counts that element's sites, in the structure's order.", "Plain r²SCAN's moments in the antiferromagnetic metals that we tested were about right where the measured ones are large, but 1 to 2 μB too high where those are about 2 μB or less. Plain r²SCAN also gives moments, small or large, to many metals that have no magnetic order.", "Without a U, r²SCAN+rVV10 can turn an insulating sulfide or selenide with moments into a metal, as r²SCAN did GaV₄S₈ in our tests, though most such metals had no gap in HSE06 either."], "caution": "Some of these results are doubtful; see the notes after them.", "structure": {"cell": {"a": 6.01, "b": 3.447, "c": 6.685, "beta": 107.27}, "sites": [["Nb", "1a", 0, 0, 0], ["V", "1e", 0.5, 0.5, 0], ["Se", "2m", 0.2588, 0, 0.7534], ["Se", "2n", 0.2564, 0.5, 0.2533]], "relaxed_in": "r²SCAN+rVV10", "starting_structure": "a calculated one from the Alexandria database"}, "values": {"magnetic_order": "antiferromagnetic", "kind_of_order_is_decided_in_this_method": true, "net_moment_μB_per_formula_unit": 0.0, "site_moments_μB": {"V": [1.48, -1.48], "Se1": [0.05, -0.05]}, "list_of_orders": [{"order": "spins opposed in none of the V–V pairs at 3.46 Å, all at 6.02 Å and all at 6.65 Å", "energy_meV_per_magnetic_atom": -11.7}, {"order": "the ground state's order (spins opposed in none of the V–V pairs at 3.46 Å, all at 6.02 Å and half at 6.65 Å)", "energy_meV_per_magnetic_atom": -11.2}, {"order": "spins opposed in none of the V–V pairs at 3.46 Å, all at 6.02 Å and none at 6.65 Å", "energy_meV_per_magnetic_atom": -10.8}, {"order": "parallel spins", "energy_meV_per_magnetic_atom": 0}, {"order": "spins opposed in all of the V–V pairs at 3.46 Å, none at 6.02 Å and none at 6.65 Å", "energy_meV_per_magnetic_atom": 25}]}, "ground_state": {"method": "r²SCAN+rVV10", "program": "dft", "energy_above_hull_meV_per_atom": 34}, "notes_on_the_results": {"notes": ["By their coarse meshes of k-points, the list's energies can be several meV off.", "Spins are parallel out to 3.45 Å, and opposed in all of the V–V pairs at 6.01 Å and in half at 6.68 Å.", "This is the lowest state found from 15 collinear starts. The list's distances and energies, per V, are from rougher runs with fewer k-points, on the structure relaxed from parallel spins. With the two compared states relaxed and with the full k-points, this state lies 14.8 meV per V below parallel spins. The order that is lowest in the list ends 1.3 meV per V above this one. The list leaves out further states, from +7.4 up.", "In its magnetic order, a distortion shifts atoms by up to 0.01 Å, which is averaged out in the structure that is given."]}}